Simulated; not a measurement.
{"material": "Rh(111) on SrF₂(111) (fluorite structure)", "family": "metal films on oxides and halides", "design": {"metal": "Rh(111)", "substrate": "SrF2(111)"}, "interface": "Rh(111) on SrF₂(111) (fluorite structure)", "metal_structure": "fcc", "model": "A clean film on a clean face, at 0 K. It is strained to a common cell with at least six of its atoms to a layer, and never to a smaller one or a multiple of that, even where the two lattices match, so it usually meets the face at many different sites. The work of adhesion is the work to part them, or twice the metal's surface energy if that is less. The contact angle follows from it by the Young–Dupré equation.", "method": "r²SCAN+rVV10 with PAW at 450 eV, in the DFT code. The learned potential PET-MAD searched for the face's reconstruction and the film's placing, and DFT relaxed the lowest that it found, with the ceramic's lower half held and the film's outer layers rigid. There is no dipole correction. Each material's crystal and surface energy, and an insulator's band edges, were calculated once beforehand, and aren't among this design's timed runs.", "check_against_measurements": {"summary": "The work of adhesion was compared with published wetting, mostly read at second hand (Harding 1970, Ogino 1973, Li 1992, Gladkikh 2015, and others). Nearly all is of liquid drops, whose works were divided by 0.78, the median ratio of the liquids' measured tensions to the calculated surface energies. On 46 pairs, changes were 0.73 J/m² off, against 0.84 for predicting none, but changes of substrate alone were no better than predicting none, and Fe, Co and Ni on silica came out about 1 J/m² too low. So the least change is supported only for a change of metal. A single contact angle, fitted to all pairs, does better, at 0.60. Pairs that reacted in the laboratory were left out, though some are allowed here, such as Ti on MgO. The angle was not scored, and the height and the barrier are unchecked. Three pairs that were found later, on Y₂O₃ and BaTiO₃, were missed by 0.4 to 0.6 J/m², and leave those figures nearly as they are. Only 16 of the listed crystals were compared, so the rest are unchecked, as are films of Sb, Bi and compounds.", "properties": {"work of adhesion": {"bar": "missed, with an error in a change of 0.73 J/m² where at most 0.45 was allowed, and 73% of signs right where 80% were needed", "least_change_taken_as_resolved": "0.8 J/m²"}}, "failed": {"a work of adhesion's change between two substrates": "an error in a change of 0.68 J/m², against a bar of 0.45 and 0.60 for predicting no change"}}, "work_of_adhesion_J_per_m2": 0.59, "work_to_part_J_per_m2": 0.59, "work_to_part_before_sides_relax_J_per_m2": 0.65, "work_to_part_by_PET_MAD_J_per_m2": 0.34, "given_back_as_sides_relax_J_per_m2": {"film": 0.04, "ceramic": 0.02}, "contact_angle_degrees": 141, "metal_surface_energy_J_per_m2": 2.67, "ceramic_surface_energy_mean_of_both_faces_J_per_m2": 0.53, "first_layer_above_highest_ceramic_atom_angstrom": 2.38, "first_layer_to_nearest_ceramic_atom": {"Rh–F": {"least_angstrom": 2.37, "mean_angstrom": 2.88, "film_atoms": 7, "film_atoms_near_the_least": 3, "near_means_within_angstrom": 0.35}, "Rh–Sr": {"least_angstrom": 3.29, "mean_angstrom": 3.55, "film_atoms": 7, "film_atoms_near_the_least": 6, "near_means_within_angstrom": 0.35}}, "in_the_top_angstrom_of_a_cell_of_the_bare_face": "1 F and 1 Sr", "area_angstrom2": 43.1, "film_principal_strains": [-0.004, -0.004], "angle_as_laid_between_film_shortest_in_plane_bond_and_face_shortest_repeat_degrees": 10.9, "k_mesh": [4, 4, 1], "electron_barrier_with_HSE06_edges_eV": 3.84, "ceramic_HSE06_gap_on_its_mesh_eV": 9.11, "barrier_range_over_the_middle_atoms_eV": 0.17, "barrier_definition": "The bulk's HSE06 conduction edge, lined up on the electrostatic potential at the slab's middle atoms, less the slab's r²SCAN+rVV10 Fermi level. The range is the span of those atoms' line-ups. That span is between single sites of a thin, relaxed slab, and isn't the mean's error. In 173 test designs the innermost atoms alone moved the mean by at most about 0.25 eV.", "bulk_HSE06_and_r2SCAN_edges_seconds_on_16_CPUs": 8, "structure_relaxed_by_PET_MAD": {"cell_angstrom": [[6.113, 3.529, 0.0], [-6.113, 3.529, 0.0], [0.0, 0.0, 28.247]], "elements": ["F", "F", "F", "Sr", "Sr", "Sr", "F", "F", "F", "F", "F", "F", "Sr", "Sr", "Sr", "F", "F", "F", "F", "F", "F", "Sr", "Sr", "Sr", "F", "F", "F", "Rh", "Rh", "Rh", "Rh", "Rh", "Rh", "Rh", "Rh", "Rh", "Rh", "Rh", "Rh", "Rh", "Rh", "Rh", "Rh", "Rh", "Rh", "Rh", "Rh", "Rh", "Rh", "Rh", "Rh", "Rh", "Rh", "Rh", "Rh"], "positions_angstrom": [[-4.069, 2.352, 5.5], [-2.031, 5.882, 5.5], [0.007, 2.352, 5.5], [0.004, 4.706, 6.324], [-4.071, 4.706, 6.324], [-2.033, 1.176, 6.324], [-2.032, 3.53, 7.172], [-6.108, 3.53, 7.172], [2.043, 3.53, 7.172], [0.002, 4.705, 8.812], [-4.074, 4.705, 8.812], [-2.036, 1.176, 8.812], [-2.038, 3.529, 9.662], [0.0, 0.0, 9.662], [2.038, 3.529, 9.662], [-4.074, 2.346, 10.542], [-2.035, 5.885, 10.52], [-0.003, 2.347, 10.544], [-2.059, 3.507, 12.179], [0.038, 7.038, 12.192], [2.014, 3.524, 12.186], [2.039, 5.857, 13.048], [-2.036, 5.874, 12.982], [-0.008, 2.334, 13.031], [-0.085, 4.666, 13.85], [-4.03, 4.744, 13.882], [4.097, 4.645, 13.788], [-0.008, 9.177, 16.304], [-1.766, 7.189, 16.189], [2.598, 8.656, 16.116], [-2.627, 9.692, 16.266], [1.746, 11.191, 16.268], [-5.257, 10.182, 16.277], [-0.851, 11.706, 16.137], [1.452, 9.67, 18.407], [-0.313, 7.654, 18.419], [4.054, 9.164, 18.266], [-1.175, 10.194, 18.406], [-2.926, 8.16, 18.406], [-3.791, 10.685, 18.394], [0.566, 12.2, 18.402], [2.898, 10.18, 20.56], [1.152, 8.164, 20.56], [-0.595, 6.147, 20.56], [0.278, 10.685, 20.56], [-1.468, 8.668, 20.56], [-2.342, 11.189, 20.56], [-4.088, 9.172, 20.56], [-0.013, 9.172, 22.747], [-1.759, 7.155, 22.747], [2.607, 8.668, 22.747], [-2.633, 9.676, 22.747], [1.734, 11.189, 22.747], [-5.252, 10.18, 22.747], [-0.886, 11.693, 22.747]]}, "structure_relaxed_by_DFT": {"cell_angstrom": [[6.113, 3.529, 0.0], [-6.113, 3.529, 0.0], [0.0, 0.0, 28.247]], "elements": ["F", "F", "F", "Sr", "Sr", "Sr", "F", "F", "F", "F", "F", "F", "Sr", "Sr", "Sr", "F", "F", "F", "F", "F", "F", "Sr", "Sr", "Sr", "F", "F", "F", "Rh", "Rh", "Rh", "Rh", "Rh", "Rh", "Rh", "Rh", "Rh", "Rh", "Rh", "Rh", "Rh", "Rh", "Rh", "Rh", "Rh", "Rh", "Rh", "Rh", "Rh", "Rh", "Rh", "Rh", "Rh", "Rh", "Rh", "Rh"], "positions_angstrom": [[-4.069, 2.352, 5.5], [-2.031, 5.882, 5.5], [0.007, 2.352, 5.5], [0.004, 4.706, 6.324], [-4.071, 4.706, 6.324], [-2.033, 1.176, 6.324], [-2.032, 3.53, 7.172], [-6.108, 3.53, 7.172], [2.043, 3.53, 7.172], [0.002, 4.705, 8.812], [-4.074, 4.705, 8.812], [-2.036, 1.176, 8.812], [-2.038, 3.529, 9.662], [0.0, 0.0, 9.662], [2.038, 3.529, 9.662], [-4.075, 2.347, 10.515], [-2.035, 5.888, 10.5], [-0.005, 2.348, 10.514], [-2.057, 3.522, 12.149], [0.042, 7.054, 12.161], [2.003, 3.529, 12.156], [2.036, 5.87, 13.01], [-2.036, 5.888, 12.956], [-0.012, 2.344, 13.002], [-0.081, 4.688, 13.812], [-4.011, 4.75, 13.847], [4.078, 4.666, 13.708], [-0.009, 9.174, 16.284], [-1.758, 7.185, 16.198], [2.589, 8.648, 16.137], [-2.619, 9.678, 16.255], [1.745, 11.187, 16.265], [-5.255, 10.187, 16.269], [-0.849, 11.698, 16.152], [1.458, 9.67, 18.405], [-0.306, 7.658, 18.421], [4.065, 9.171, 18.309], [-1.166, 10.196, 18.404], [-2.921, 8.164, 18.414], [-3.786, 10.684, 18.398], [0.576, 12.2, 18.411], [2.903, 10.181, 20.549], [1.156, 8.164, 20.549], [-0.59, 6.148, 20.549], [0.283, 10.686, 20.549], [-1.464, 8.669, 20.549], [-2.337, 11.19, 20.549], [-4.084, 9.173, 20.549], [-0.008, 9.173, 22.736], [-1.755, 7.156, 22.736], [2.612, 8.669, 22.736], [-2.628, 9.677, 22.736], [1.738, 11.19, 22.736], [-5.248, 10.181, 22.736], [-0.882, 11.694, 22.736]]}, "run_times": ["search of a film's placings with PET-MAD (55 atoms): 38 s on 16 vCPUs (AMD EPYC).", "r²SCAN+rVV10 relaxation of a slab, 5 runs (27 to 55 atoms): 19 to 229 s each on 16 vCPUs (AMD EPYC, Intel Xeon).", "r²SCAN+rVV10 levels of a slab (55 atoms): 33 s on 16 vCPUs (AMD EPYC)."]}